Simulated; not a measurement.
{"formula": "NaLi3MnH6", "space_group": "R-3m", "property": "magnetic ground state among collinear orders", "method": {"name": "r²SCAN", "program": "dft", "known_error": "On insulators without a U in our tests, it told rightly whether a magnet has a net moment or is an antiferromagnet in 124 of 135, missed measured ordered moments by 0.4 μB on average, and gave an order to 9 of 22 that really have none. Its competing phases and elements may have used any of our builds. Put on one zero, their energies agreed within 0.13 meV per atom in nine of ten, but about one magnetic run in fifty ended in another state."}, "notes": ["The moments are spins alone, and a site's is that within a sphere whose radius is about 0.4 of its atom's shortest bond."], "caution": "Some of these results are doubtful; see the notes after them.", "values": {"magnetic_order": "antiferromagnetic", "kind_of_order_is_decided_in_this_method": true, "net_moment_μB_per_formula_unit": 0.0, "site_moments_μB": {"Mn": [0.76, -0.76]}, "list_of_orders": [{"order": "the ground state's order (spins opposed in all of the Mn–Mn pairs at 5.00 Å)", "energy_meV_per_magnetic_atom": -5.3}, {"order": "spins opposed in 2/3 of the Mn–Mn pairs at 5.00 Å", "energy_meV_per_magnetic_atom": -2.4}, {"order": "spins opposed in 1/3 of the Mn–Mn pairs at 5.00 Å", "energy_meV_per_magnetic_atom": -2.1}, {"order": "spins opposed in half of the Mn–Mn pairs at 5.00 Å", "energy_meV_per_magnetic_atom": -2.0}, {"order": "parallel spins", "energy_meV_per_magnetic_atom": 0}]}, "structure": {"cell": {"a": 7.954, "c": 5.911}, "sites": [["Na", "3a", 0, 0, 0], ["Li", "9e", 0.5, 0, 0], ["Mn", "3b", 0, 0, 0.5], ["H", "18h", 0.1022, 0.8978, 0.6518]], "relaxed_in": "r²SCAN", "starting_structure": "a calculated one, made by putting other elements into a structure from the Materials Project or the Crystallography Open Database and relaxing it with the learned potential PET-OMat"}, "ground_state": {"method": "r²SCAN", "program": "dft", "energy_above_hull_meV_per_atom": 36}, "notes_on_the_results": {"notes": ["By their coarse meshes of k-points, the list's energies can be several meV off.", "Spins are opposed in all of the Mn–Mn pairs at 5.00 Å and in all at 5.91 Å. The spins form alternating (001) layers, 2.0 Å apart.", "This is the lowest state found from six collinear starts. The list's distances and energies, per Mn, are from rougher runs with fewer k-points, on the structure relaxed from parallel spins. With the full k-points, and relaxed only where that promised a gain, this state lies 5.3 meV per Mn below parallel spins. Relaxing this order promised next to no gain, so its structure is the one to which the parallel start relaxed. The list leaves out the state without moments, which lies at +639.", "Without a U, the gap in r²SCAN of a compound with moments on an open d shell can be several times too narrow."]}}